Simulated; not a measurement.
{"material": "amorphous SiO₂/largely crystalline HfO₂ with an oxide layer of 75% Ac and 25% Eu", "family": "dipole layers between amorphous silica and largely crystalline hafnia", "design": {"dopant": "Eu", "codopant": "Ac", "share": 75}, "added_cations_1e14_per_cm2": {"Ac": 5.44, "Eu": 1.81}, "method": "Learned potentials made this structure. NEP89 quenched the two films, and PET-MAD relaxed them, and then, with every mass set to 25 u, melted the middle of the stack at 5000 K, held it at 3200 K for 4.5 ps, cooled it to 1400 K in 9 ps and then to 100 K, and relaxed it. r²SCAN in VASP at 420 eV (PAW, Γ point, dipole correction) then relaxed it for up to 12 steps, towards 0.12 eV/Å. Atoms tagged 0 stayed where the potentials put them, and those tagged 2 moved as one body. A threshold shift is the vacuum step of a blank, which is the same stack with a layer of HfO₂, less this stack's. The learned potential is poor for open 4f shells, so it melted Y in place of Eu, and only the DFT relaxation tells the two apart. There Eu is trivalent, with its 4f electrons held in the core, so their levels are left out of the gap. Our DFT code has no PAW file of Eu, Gd or Yb with 4f in the core, so VASP calculated these cells. The undoped ones are our DFT code's.", "check_against_measurements": "This method missed its check: for six elements, differences between mean shifts were 0.32 V off, where 0.25 was allowed and predicting no change gives 0.44. That supports a large change's direction, and not its size. The other quantities are unchecked. No measured shift was compared for Ac. No measured shift was compared for Eu.", "limits": "There is no silicon channel, gate metal or fixed charge, and the layer was put at the interface by hand. The potentials have no explicit long-range electrostatics. PET-MAD's energies favour large dipoles more than r²SCAN's do, so it probably exaggerates differences between layers. The slab's free faces can set its gap. The melt's height is fixed by an assumed volume for each oxide, which the added thickness mostly repeats.", "note": "This is one small glass. Its step scatters from glass to glass by 0.6 to 1.2 V, depending on the layer, so only the mean of many is a prediction. A state's shares are of its weight inside VASP's PAW spheres, and another division would give other shares.", "zero_of_the_shifts": "The blank only adds HfO₂ to HfO₂, which should shift nothing, yet its vacuum step lies 0.26 ± 0.05 V from that of the stack with no layer, for an unknown cause. So the zero of these shifts is unsure by about that much, and those from the blank were mostly more negative than the measured ones.", "threshold_shift_of_all_cells_V": {"mean": -0.591, "standard_error": 0.068, "cells": 127, "mean_from_the_stack_with_no_layer": -0.326}, "r2SCAN": {"vacuum_step_hafnia_less_silica_eV": -0.051, "slab_gap_eV": 3.695, "highest_filled_state_shares": {"Si": 0.0, "O": 0.92, "Hf": 0.05, "Ac": 0.02, "Eu": 0.02}, "lowest_empty_state_shares": {"Si": 0.24, "O": 0.54, "Hf": 0.02, "Ac": 0.17, "Eu": 0.03}, "threshold_shift_V": -1.345, "largest_force_left_eV_per_angstrom": 0.267, "dopants": {"Ac": {"effective_coordination_number": 5.17, "oxygen_bond_angstrom": 2.506, "share_of_its_oxygens_on_Si": 0.5, "share_of_its_oxygens_on_Hf": 0.43}, "Eu": {"effective_coordination_number": 5.42, "oxygen_bond_angstrom": 2.313, "share_of_its_oxygens_on_Si": 0.18, "share_of_its_oxygens_on_Hf": 0.64}}, "Si_O_Si_bridges": 43, "oxygens_on_one_Si": 10, "O_O_bonds": 0}, "structure_from_the_learned_potentials": {"cell_angstrom": [10.5, 10.5, 30.0], "elements": "Si O O Si O O O O O O O O O O Si O O O O Si O Si O Si O O O Si O O Si O Si Si O O O O O Si O O Si Si Si Si Si O O O O O O Si Si O O O Si Si Si Si O O O O O O Si Si O O O O Hf O O Hf Hf O O Hf O O O O O Hf Hf O O Hf Hf O O Hf O O O O O Hf O O O Hf Hf Hf O O Hf O O O Hf O O O O O O O O Hf O Hf Hf Hf Hf O O O O O O O O Hf Hf Hf Hf O O O O O O O O Ac Ac O Ac Eu O O O Ac Ac Eu O Ac O O", "tags": "10011111001101001000000010101101100110010001010000011001001111001111100122122122222111111222112121112121222112121222112211221121211122121222111111111111111111111111", "positions_angstrom": [[5.51, 5.312, 10.07], [6.033, 1.217, 6.479], [3.886, 8.082, 8.794], [4.815, 8.075, 11.616], [2.974, 3.478, 12.591], [8.959, 4.614, 12.068], [10.213, 0.601, 9.817], [4.436, 4.254, 10.609], [4.447, 2.524, 8.205], [1.002, 2.716, 5.442], [5.35, 6.722, 10.855], [8.201, 9.603, 10.464], [8.086, 0.843, 8.164], [1.357, 7.978, 9.858], [3.244, 1.565, 8.735], [6.092, 9.52, 8.011], [3.171, 7.91, 11.727], [9.304, 9.105, 8.213], [6.905, 5.936, 6.207], [1.547, 9.244, 6.046], [5.449, 5.414, 8.458], [9.769, 4.477, 8.674], [0.288, 3.91, 7.574], [2.596, 6.413, 6.168], [6.874, 0.198, 12.556], [10.462, 9.365, 5.766], [0.654, 2.057, 11.966], [6.982, 0.121, 7.181], [5.269, 8.224, 13.116], [7.043, 4.905, 10.481], [2.14, 1.703, 6.056], [0.127, 4.194, 14.064], [8.589, 7.752, 14.367], [4.805, 9.402, 8.982], [7.857, 9.764, 6.112], [8.926, 3.387, 9.588], [9.41, 6.454, 13.752], [8.753, 5.523, 7.984], [1.642, 5.239, 5.57], [3.767, 2.924, 11.33], [5.622, 3.816, 6.306], [9.032, 7.354, 6.15], [8.516, 5.862, 6.42], [8.172, 9.904, 12.114], [4.952, 2.414, 6.654], [0.303, 0.68, 11.344], [9.152, 8.893, 6.578], [4.192, 6.049, 6.149], [2.104, 0.169, 5.504], [2.278, 7.878, 5.464], [9.487, 4.816, 5.559], [2.882, 2.098, 10.207], [1.518, 10.068, 11.481], [5.515, 5.344, 6.822], [2.284, 7.912, 8.546], [5.186, 9.3, 10.567], [2.138, 6.531, 7.724], [2.01, 1.713, 7.693], [8.938, 10.373, 9.174], [1.702, 8.471, 11.387], [9.176, 4.817, 13.738], [8.108, 3.757, 10.948], [3.814, 0.082, 8.572], [1.738, 9.137, 7.649], [0.016, 5.379, 9.783], [9.611, 0.097, 12.375], [7.47, 2.485, 11.649], [6.094, 2.178, 14.039], [6.301, 1.741, 12.553], [0.465, 4.179, 5.984], [3.65, 2.209, 5.707], [4.956, 1.864, 11.666], [7.317, 10.113, 24.492], [2.069, 3.102, 24.509], [7.771, 8.463, 20.371], [2.069, 10.107, 24.497], [4.512, 6.599, 24.558], [2.041, 8.531, 20.331], [5.942, 3.102, 23.018], [9.756, 3.106, 24.555], [7.316, 3.11, 24.485], [0.696, 10.108, 23.025], [9.758, 6.609, 24.549], [4.3, 10.467, 17.342], [8.831, 6.514, 20.365], [8.608, 3.103, 20.058], [3.754, 5.172, 19.231], [4.987, 3.29, 19.293], [7.642, 4.81, 20.51], [2.069, 6.609, 24.508], [4.513, 3.097, 24.553], [0.698, 3.109, 23.034], [2.057, 4.698, 20.392], [6.177, 3.23, 20.933], [10.082, 4.857, 22.74], [4.931, 9.95, 19.219], [2.105, 8.355, 22.546], [0.88, 10.108, 20.918], [6.177, 10.064, 20.859], [8.003, 4.372, 14.67], [7.353, 8.357, 22.54], [10.216, 6.736, 18.861], [10.08, 8.358, 22.734], [1.112, 4.99, 18.632], [2.108, 4.86, 22.552], [8.611, 8.358, 24.122], [3.361, 1.35, 24.131], [7.601, 1.235, 20.293], [5.26, 6.463, 17.039], [7.355, 4.865, 22.536], [1.855, 1.33, 20.427], [4.512, 10.1, 24.556], [6.395, 4.878, 18.893], [9.758, 10.108, 24.548], [8.608, 1.357, 24.12], [7.352, 1.358, 22.534], [8.68, 10.132, 20.735], [6.236, 6.585, 20.864], [10.081, 1.36, 22.736], [4.825, 1.35, 22.734], [3.293, 2.888, 20.237], [9.233, 5.584, 17.565], [4.83, 4.854, 22.743], [3.361, 8.349, 24.131], [5.789, 1.419, 19.078], [5.224, 6.67, 19.063], [8.608, 4.857, 24.123], [8.816, 9.835, 16.997], [5.943, 10.103, 23.023], [0.847, 3.13, 20.868], [1.408, 1.304, 18.466], [1.162, 6.589, 20.807], [2.105, 1.362, 22.546], [4.829, 8.351, 22.74], [4.209, 2.982, 17.339], [7.318, 6.608, 24.502], [2.859, 5.988, 15.226], [0.699, 6.608, 23.031], [5.948, 6.604, 23.028], [3.364, 4.85, 24.136], [2.793, 1.423, 17.017], [6.325, 8.43, 18.85], [3.859, 8.056, 19.548], [1.659, 3.078, 16.354], [2.47, 0.645, 15.306], [8.296, 0.785, 18.404], [1.171, 8.092, 18.646], [7.001, 9.807, 16.236], [8.984, 8.392, 18.517], [9.808, 2.913, 17.84], [0.637, 1.739, 14.368], [7.272, 7.18, 15.102], [6.318, 1.629, 16.294], [7.344, 5.349, 16.574], [0.666, 7.602, 12.226], [3.28, 10.4, 20.207], [8.207, 8.459, 12.86], [5.197, 8.34, 15.483], [9.306, 6.958, 10.825], [2.784, 4.843, 17.007], [9.434, 8.704, 15.324], [1.988, 5.513, 13.231], [7.588, 3.285, 17.115], [9.643, 0.992, 16.143]]}, "structure_after_r2SCAN": {"cell_angstrom": [10.5, 10.5, 30.0], "elements": "Si O O Si O O O O O O O O O O Si O O O O Si O Si O Si O O O Si O O Si O Si Si O O O O O Si O O Si Si Si Si Si O O O O O O Si Si O O O Si Si Si Si O O O O O O Si Si O O O O Hf O O Hf Hf O O Hf O O O O O Hf Hf O O Hf Hf O O Hf O O O O O Hf O O O Hf Hf Hf O O Hf O O O Hf O O O O O O O O Hf O Hf Hf Hf Hf O O O O O O O O Hf Hf Hf Hf O O O O O O O O Ac Ac O Ac Eu O O O Ac Ac Eu O Ac O O", "tags": "10011111001101001000000010101101100110010001010000011001001111001111100122122122222111111222112121112121222112121222112211221121211122121222111111111111111111111111", "positions_angstrom": [[5.539, 5.298, 10.072], [6.033, 1.217, 6.479], [3.886, 8.082, 8.794], [4.893, 8.097, 11.598], [3.041, 3.441, 12.612], [9.034, 4.47, 11.991], [10.248, 0.596, 9.747], [4.5, 4.211, 10.616], [4.447, 2.524, 8.205], [1.002, 2.716, 5.442], [5.299, 6.712, 10.811], [8.226, 9.627, 10.475], [8.086, 0.843, 8.164], [1.408, 8.001, 9.886], [3.244, 1.565, 8.735], [6.092, 9.52, 8.011], [3.247, 8.046, 11.757], [9.304, 9.105, 8.213], [6.905, 5.936, 6.207], [1.547, 9.244, 6.046], [5.449, 5.414, 8.458], [9.769, 4.477, 8.674], [0.288, 3.91, 7.574], [2.596, 6.413, 6.168], [6.92, 0.223, 12.601], [10.462, 9.365, 5.766], [0.683, 2.176, 11.786], [6.982, 0.121, 7.181], [5.473, 8.194, 13.047], [7.082, 4.928, 10.484], [2.14, 1.703, 6.056], [0.379, 4.266, 13.938], [8.855, 7.745, 14.289], [4.805, 9.402, 8.982], [7.857, 9.764, 6.112], [8.91, 3.358, 9.504], [9.44, 6.385, 13.517], [8.753, 5.523, 7.984], [1.642, 5.239, 5.57], [3.797, 2.895, 11.322], [5.622, 3.816, 6.306], [9.032, 7.354, 6.15], [8.516, 5.862, 6.42], [8.234, 9.972, 12.12], [4.952, 2.414, 6.654], [0.31, 0.766, 11.275], [9.152, 8.893, 6.578], [4.192, 6.049, 6.149], [2.104, 0.169, 5.504], [2.278, 7.878, 5.464], [9.487, 4.816, 5.559], [2.887, 2.12, 10.189], [1.518, 10.134, 11.474], [5.515, 5.344, 6.822], [2.284, 7.912, 8.546], [5.253, 9.309, 10.538], [2.138, 6.531, 7.724], [2.01, 1.713, 7.693], [8.946, 10.374, 9.172], [1.752, 8.54, 11.407], [9.372, 4.724, 13.613], [8.118, 3.711, 10.88], [3.814, 0.082, 8.572], [1.738, 9.137, 7.649], [0.019, 5.382, 9.766], [9.62, 0.257, 12.322], [7.41, 2.426, 11.467], [6.136, 2.352, 13.913], [6.298, 1.747, 12.483], [0.465, 4.179, 5.984], [3.65, 2.209, 5.707], [4.927, 1.762, 11.622], [8.012, 10.125, 24.268], [2.764, 3.114, 24.286], [8.413, 8.468, 20.146], [2.764, 10.118, 24.274], [5.208, 6.611, 24.335], [2.682, 8.556, 20.12], [6.637, 3.114, 22.794], [10.452, 3.118, 24.332], [8.012, 3.121, 24.262], [1.392, 10.119, 22.802], [10.453, 6.621, 24.326], [4.928, 10.496, 17.149], [9.48, 6.505, 20.153], [9.277, 3.104, 19.911], [4.411, 5.185, 19.169], [5.661, 3.286, 19.076], [8.309, 4.8, 20.305], [2.764, 6.621, 24.284], [5.208, 3.109, 24.33], [1.394, 3.12, 22.811], [2.707, 4.706, 20.2], [6.837, 3.254, 20.724], [10.777, 4.869, 22.516], [5.593, 9.982, 19.007], [2.8, 8.366, 22.322], [1.556, 10.135, 20.708], [6.845, 10.06, 20.639], [8.254, 4.235, 14.6], [8.049, 8.368, 22.317], [10.848, 6.761, 18.656], [10.775, 8.37, 22.51], [1.766, 5.016, 18.454], [2.803, 4.871, 22.329], [9.306, 8.369, 23.899], [4.056, 1.361, 23.907], [8.275, 1.23, 20.074], [5.648, 6.407, 16.966], [8.05, 4.876, 22.313], [2.55, 1.347, 20.205], [5.207, 10.111, 24.332], [7.014, 4.939, 18.743], [10.453, 10.119, 24.325], [9.303, 1.369, 23.896], [8.047, 1.37, 22.31], [9.326, 10.118, 20.546], [6.906, 6.618, 20.694], [10.776, 1.372, 22.512], [5.52, 1.362, 22.51], [3.964, 2.882, 20.008], [9.878, 5.598, 17.379], [5.526, 4.865, 22.519], [4.056, 8.361, 23.908], [6.456, 1.417, 18.891], [5.82, 6.696, 18.956], [9.304, 4.869, 23.899], [9.407, 9.847, 16.77], [6.638, 10.115, 22.8], [1.529, 3.126, 20.671], [2.109, 1.345, 18.246], [1.818, 6.609, 20.614], [2.8, 1.374, 22.322], [5.524, 8.363, 22.517], [4.906, 3.004, 17.145], [8.014, 6.62, 24.278], [3.367, 6.276, 15.14], [1.394, 6.62, 22.807], [6.643, 6.615, 22.804], [4.059, 4.862, 23.912], [3.445, 1.473, 16.765], [6.936, 8.411, 18.63], [4.491, 8.101, 19.376], [2.344, 3.119, 16.091], [3.051, 0.598, 15.129], [8.98, 0.766, 18.231], [1.823, 8.099, 18.44], [7.599, 9.86, 16.066], [9.609, 8.393, 18.329], [10.482, 2.912, 17.669], [1.278, 1.836, 14.14], [7.561, 7.216, 15.068], [7.039, 1.716, 16.02], [7.859, 5.378, 16.528], [0.769, 7.628, 12.26], [3.949, 10.416, 19.999], [8.4, 8.541, 12.864], [5.451, 8.373, 15.459], [9.337, 6.925, 10.925], [3.486, 4.952, 16.851], [9.899, 8.53, 15.185], [2.274, 5.678, 13.269], [8.199, 3.3, 17.132], [10.162, 1.009, 15.867]]}, "run_times": ["melt and quench of 2 cells with the learned potential PET-MAD, 64 runs (164 atoms): 3,180 to 7,196 s each on 4 vCPUs (AMD EPYC).", "r²SCAN relaxation in VASP, 128 runs (164 atoms): 1,221 to 12,076 s each on 16 vCPUs (AMD EPYC, Intel Xeon).", "HSE06 single point in VASP, 4 runs (164 atoms): 1,514 to 2,201 s each on 16 vCPUs (AMD EPYC)."]}